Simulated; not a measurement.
{"formula": "Y2Fe5C4", "space_group": "Fmmm", "property": "band gap", "method": {"name": "HSE06, without phonons or spin–orbit coupling", "program": "dft", "known_error": "In our tests HSE06 closed several narrow gaps, of up to 0.3 eV, and an optical one of 0.75 eV. A zero can also be false where the real crystal has a lower symmetry."}, "notes": ["The remaining notes are on the crystal's structure and ground state.", "r²SCAN puts the magnetic metals Cr, Fe and Co too low in energy beside many of their compounds, so one that has been made can seem unstable, most of all where that element is among its competing phases.", "r²SCAN can give a metal moments that are too large, or that the real one lacks, and can choose the wrong order."], "caution": "Some of these results are doubtful; see the notes after them.", "structure": {"cell": {"a": 4.835, "b": 9.783, "c": 10.234}, "sites": [["Y", "8i", 0, 0, 0.3477], ["Fe", "4a", 0, 0, 0], ["Fe", "8e", 0.25, 0.25, 0], ["Fe", "8f", 0.25, 0.25, 0.25], ["C", "16m", 0, 0.1525, 0.1351]], "relaxed_in": "r²SCAN", "starting_structure": "a calculated one from the Open Quantum Materials Database"}, "values": {"band_gap_eV": 0.0}, "ground_state": {"method": "r²SCAN", "program": "dft", "energy_above_hull_meV_per_atom": 200, "band_gap_eV": 0.0, "magnetic_order": "ferrimagnetic"}, "notes_on_the_results": {"notes": ["Neither spin has a gap at the Fermi level in HSE06.", "The moments change markedly in HSE06: one on Fe is 2.12 μB, against 1.10 μB in r²SCAN.", "In a metal a hybrid usually overstates the moments of d electrons, so the larger moment needn't be the right one."]}, "run_times": {"this_property": ["HSE06 single point with band energies (11 atoms, 162 k-points, bands at 13 k-points, spin-polarised): 59 s on 16 vCPUs (AMD EPYC).", "HSE06 single point (11 atoms, 162 k-points, spin-polarised): 54 s on 16 vCPUs (AMD EPYC).", "Together these used 30 vCPU-minutes."]}}